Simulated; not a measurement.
{"formula": "LaHfNi4Al2", "space_group": "P-6m2", "property": "electric field gradients and quadrupole couplings", "method": {"name": "r²SCAN", "program": "our DFT code", "known_error": "In our tests on 74 crystals, 83 quadrupole couplings of various elements lay typically 10% from the measured ones, and within 25% four times in five, though small ones can be far off."}, "notes": ["The gradients are for atoms at rest. Vzz is the tensor's principal value of largest size. A coupling is the size of eQVzz/h, for the isotope's tabulated quadrupole moment Q (Stone, IAEA, INDC(NDS)-0833, 2021). A site's number counts its element's sites in the structure's order.", "Spin–orbit coupling is left out, which can move the gradients at and beside Hf. In our tests it moved some heavy elements' by next to nothing, and Bi's in Bi₂Se₃ by over half."], "caution": "Some of these results are doubtful; see the notes after them.", "values": {"sites": {"La": {"Vzz_1e21_V_per_m2": -17.1, "asymmetry": 0.0, "isotope": "139La", "quadrupole_coupling_size_MHz": 85.1, "highest_NQR_line_MHz": 18.2}, "Hf": {"Vzz_1e21_V_per_m2": -12.3, "asymmetry": 0.0, "isotope": "177Hf", "quadrupole_coupling_size_MHz": 1000, "highest_NQR_line_MHz": 214}, "Ni1": {"Vzz_1e21_V_per_m2": -1.14, "asymmetry": 0.0, "isotope": "61Ni", "quadrupole_coupling_size_MHz": 4.47, "highest_NQR_line_MHz": 2.23}, "Ni2": {"Vzz_1e21_V_per_m2": 5.68, "asymmetry": 0.0, "isotope": "61Ni", "quadrupole_coupling_size_MHz": 22.3, "highest_NQR_line_MHz": 11.1}, "Al": {"Vzz_1e21_V_per_m2": 4.01, "asymmetry": 0.0, "Vzz_axis": "along c", "isotope": "27Al", "quadrupole_coupling_size_MHz": 14.2, "highest_NQR_line_MHz": 4.27}}}, "structure": {"cell": {"a": 4.126, "c": 8.782}, "sites": [["La", "1a", 0, 0, 0], ["Hf", "1d", "1/3", "2/3", 0.5], ["Ni", "2g", 0, 0, 0.3464], ["Ni", "2h", "1/3", "2/3", 0.2119], ["Al", "2i", "2/3", "1/3", 0.2814]], "relaxed_in": "r²SCAN", "starting_structure": "a calculated one from the Open Quantum Materials Database"}, "ground_state": {"method": "r²SCAN", "program": "our DFT code", "energy_above_hull_meV_per_atom": 49, "magnetic_order": "none"}, "notes_on_the_results": {"notes": ["By Löwdin's projections, Al's p orbital along the axis of Vzz holds 0.74 electrons, and the two across it 0.92 each on average. These counts move charge from anions to cations, so they compare only between sites with like neighbours, and to about 0.03 electron. In our tests an imbalance of under 0.2 electron followed the gradient poorly.", "The gradient at Ni1 and Ni2 is less sure than the known error says. In our repeats of gradients over 0.3 × 10²¹ V/m² that passed our other checks, our DFT code's and VASP's sizes differed by over a quarter at 17 of 48 sites of Ni and 12 of 44 of Ir, against 4% of all others.", "At La, Hf, Ni1 and Ni2, a coarser mesh of k-points may change the gradient by up to a quarter, or by 0.04 × 10²¹ V/m² where it is small."]}, "run_times": {"this_property": ["Our DFT code, r²SCAN single point with electric field gradients (8 atoms, 4,000 k-points): 28 s on 16 vCPUs (AMD EPYC).", "Our DFT code, r²SCAN single point with electric field gradients (8 atoms, 2,048 k-points): 59 s on 4 vCPUs (AMD EPYC).", "Our DFT code, r²SCAN single point (8 atoms, 864 k-points): 37 s on 4 vCPUs (AMD EPYC).", "Together these used 14 vCPU-minutes."]}}